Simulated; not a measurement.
{"material": "amorphous Si₂N₂O", "defect": "Hf in place of Si", "method": "These results are calculated by density functional theory, in the hybrid HSE06 unless a key names another functional. The film is modelled by 6 periodic cells, with no surface, which were chosen from 32 for a low energy, a wide gap and few dangling bonds. First the learned potential PET-MAD-S 1.6 quenched 1 from the melt at about 60 K/ps, with springs to keep hot anions from pairing; learned NEP potentials quenched 5 from the melt at about 4 K/ps and a chosen density, with springs against gas molecules, and the learned PET-MAD-S 1.6 annealed those. r²SCAN then aged each by keeping whichever of over 100 local disturbances lowered it, and r²SCAN+rVV10 relaxed it to zero stress. Plain r²SCAN then relaxed its atoms once more. Each site is a random Si atom of a cell. The film only relaxes about the defect, and isn't melted or annealed with it, so an impurity that was there during growth may be bonded otherwise. Our plane-wave PAW DFT code relaxed each charge at fixed volume and spin, first in r²SCAN (500 eV) from distorted starts and from the neighbouring charges' structures, and then in HSE06 (450 eV) from the best of those, at the k-point (¼, ¼, ¼), with Γ too for the band edges. Spin–orbit coupling and zero-point motion are left out. Charged cells have Kumagai and Oba's correction, and vertical levels that of Gake et al., both in our own code, with the film's dielectric constants from perturbation theory in r²SCAN, at Γ in one to three of its cells.", "known_error": "In our tests, mostly on vacancies, H and main-group guests in oxides and nitrides, a site's thermodynamic level in HSE06 moved by 0.05 eV in VASP at the same structures (root mean square), by 0.2 in a cell four times as large, and by 0.2 with 60% more starts, which moved a mean of six sites by 0.1. Most hardly moved, and a few by 1 eV or more. Those starts moved HSE06's vertical levels by 0.4 eV, and formation energies in both HSE06 and r²SCAN by 0.2, apart from two sites in Si₃N₄. Where we compared them, HSE06's gaps of such cells lay from about 1.5 eV under measured ones (SiO₂ and AlN) to about 1 over (Nb₂O₅), so whether a level near an edge is in a real film's gap isn't settled.", "check_against_measurements": "We found no measured level of an identified defect in an amorphous nitride. In HSE06, eleven vertical levels in amorphous oxides were 0.9 eV from measured absorption, photoemission and detrapping energies (root mean square), which misses our bar of 0.6, though an absorption also has the attraction that these leave out. The error in a change was 1.2 eV, against 2.1 for predicting none. HSE06's thermodynamic levels in two silicate glasses failed against redox potentials in melts: under 80% of pairs were in order, and changes were worse than predicting none. A melt compensates each charge and these cells don't, and the errors follow the defect's charge, by about 1 eV for each unit.", "definitions": "A level is the Fermi level at which two relaxed charges are equal in energy, whatever barrier lies between them. A vertical level keeps the atoms of its first charge, and has no attraction between electron and hole. Each method's edges are its own highest filled and lowest empty levels of the same cell with nothing added. They can be tail states, and they and the film's own traps can lie on the miscoordinated atoms that a fast quench leaves. U is the level at which a charge gains an electron less that at which it loses one. It is given only at sites where every carrier is on or beside the defect, and the spin on the Hf changes in both steps with no bond between anions made or broken, so its mean needn't be the difference of the mean levels. A carrier counts as spread if under about half of it lies in a sphere of 15 atoms' volume. So small a cell can't hold a shallow, hydrogen-like state. A state with no unpaired electron is spin-restricted. Each method has its own state of each charge, which is the lowest that it found, except that one with a spread carrier has to be 0.7 eV lower to count, and one with a carrier trapped elsewhere 0.5 eV. Charges that weren't tried can be lower, as the film itself can trap further carriers. A bond is any contact within 0.45 Å of the covalent radii's sum that no third atom bridges at over 80°. Formation energies have the Fermi level at the method's own valence edge, and exchange atoms with hcp Hf and Si. They leave out what the glass itself gained, where undoing the defect shows a gain. If the Hf held all the change, its formal valence would be the charge plus 4. An atom's spin or share is that in its Voronoi cell.", "charges_tried": ["+1", "0", "−1"], "site": "4 of 6", "place_angstrom": [9.91, 10.19, 8.44], "bonds_of_the_Si_that_was_there_in_r2scan": "O at 1.62, N at 1.72, N at 1.78, N at 1.78 Å", "the_host_cells_atoms_by_number_of_bonds_in_r2scan": {"N": {"2": 1, "3": 42, "4": 1}, "O": {"2": 21, "3": 1}, "Si": {"4": 43, "5": 1}}, "structure_before_relaxing_made_from_the_r2scan_host": {"lattice_angstrom": [[10.914, -0.054, 0.13], [-0.053, 10.966, 0.241], [0.13, 0.241, 10.804]], "positions_angstrom": {"N1": [7.07, 7.89, 7.65], "N2": [8.35, 8.56, 3.06], "N3": [9.15, 5.31, 3.82], "N4": [4.66, 2.95, 1.29], "N5": [0.16, 7.31, 9.92], "N6": [0.18, 7.77, 3.77], "N7": [9.4, 1.36, 2.13], "N8": [4.72, 7.59, 9.45], "N9": [7.15, 4.11, 5.3], "N10": [1.96, 6.48, 0.44], "N11": [10.13, 6.5, 1.86], "N12": [2.48, 6.41, 8.42], "N13": [0.32, 10.53, 9.38], "N14": [7.04, 9.57, 5.29], "N15": [10.69, 0.41, 7.08], "N16": [4.58, 2.88, 9.33], "N17": [0.65, 8.8, 1.21], "N18": [1.11, 5.06, 3.79], "N19": [4.57, 0.67, 7.57], "N20": [6.7, 1.43, 5.86], "N21": [6.26, 9.37, 9.93], "N22": [10.74, 10.15, 3.73], "N23": [9.74, 8.45, 8.15], "N24": [2.72, 9.41, 2.91], "N25": [6.81, 4.29, 10.28], "N26": [9.08, 0.67, 4.9], "N27": [0.22, 2.04, 4.36], "N28": [8.83, 8.58, 10.92], "N29": [4.14, 2.86, 6.56], "N30": [2.09, 1.67, 8.58], "N31": [4.63, 4.91, 4.65], "N32": [6.81, 4.12, 2.55], "N33": [9.22, 5.74, 6.67], "N34": [9.28, 2.9, 6.58], "N35": [4.42, 7.42, 1.33], "N36": [1.86, 0.17, 0.3], "N37": [9.03, 4.03, 0.93], "N38": [4.16, 11.0, 5.42], "N39": [3.83, 0.69, 2.48], "N40": [4.1, 5.25, 10.42], "N41": [7.07, 0.14, 3.15], "N42": [5.15, 9.08, 3.41], "N43": [2.75, 3.19, 3.56], "N44": [4.99, 5.14, 7.8], "O45": [4.12, 9.87, 0.55], "O46": [9.26, 8.27, 5.68], "O47": [2.71, 5.19, 6.16], "O48": [7.08, 1.91, 0.96], "O49": [8.5, 10.62, 9.13], "O50": [2.2, 10.32, 7.25], "O51": [0.53, 4.55, 7.42], "O52": [0.39, 3.21, 2.02], "O53": [0.66, 7.03, 6.59], "O54": [3.16, 6.91, 3.8], "O55": [2.4, 3.08, 10.89], "O56": [7.64, 10.5, 0.95], "O57": [7.62, 6.35, 1.67], "O58": [9.33, 3.99, 8.99], "O59": [6.92, 3.19, 7.84], "O60": [5.27, 2.46, 3.88], "O61": [7.24, 6.82, 5.12], "O62": [8.61, 6.26, 9.69], "O63": [4.64, 9.01, 7.33], "O64": [10.91, 2.27, 10.65], "O65": [2.31, 8.95, 9.78], "O66": [3.49, 5.1, 2.18], "Si67": [10.14, 1.57, 5.9], "Si68": [4.92, 8.69, 10.79], "Si69": [10.18, 0.81, 3.57], "Si70": [3.12, 10.66, 1.51], "Si71": [9.83, 4.28, 7.47], "Si72": [10.1, 2.67, 1.21], "Si73": [4.06, 10.4, 3.85], "Si74": [8.49, 4.71, 10.17], "Si75": [4.24, 4.56, 6.29], "Si76": [7.34, 8.14, 6.09], "Si77": [5.95, 3.99, 4.05], "Si78": [0.45, 7.12, 0.78], "Si79": [3.76, 2.05, 8.1], "Si80": [3.02, 5.13, 3.75], "Si81": [7.46, 0.29, 4.84], "Si82": [9.49, 7.61, 9.65], "Si83": [1.08, 3.31, 3.5], "Si84": [1.27, 9.93, 10.63], "Si85": [4.96, 1.43, 6.0], "Si86": [6.85, 9.4, 3.58], "Si87": [3.91, 3.59, 10.72], "Si88": [3.82, 10.33, 7.02], "Si89": [7.53, 2.85, 6.39], "Si90": [4.01, 2.37, 2.79], "Si91": [1.83, 7.37, 9.63], "Si92": [4.12, 6.09, 8.93], "Si93": [8.19, 5.49, 5.26], "Si94": [7.82, 0.76, 1.75], "Si95": [9.74, 8.76, 4.12], "Si96": [0.96, 9.08, 2.88], "Si97": [5.79, 8.5, 8.45], "Si98": [8.3, 4.97, 2.28], "Si99": [8.69, 7.56, 1.66], "Si100": [5.88, 3.93, 8.82], "Si101": [3.5, 6.02, 0.91], "Si102": [1.57, 5.78, 7.13], "Si103": [6.31, 3.32, 1.07], "Si104": [1.55, 1.88, 10.25], "Si105": [3.93, 7.98, 2.88], "Si106": [10.0, 7.32, 6.88], "Si107": [7.79, 9.88, 10.4], "Si108": [1.26, 0.34, 7.84], "Si109": [10.73, 6.05, 3.49], "Hf110": [9.91, 10.19, 8.44]}}, "gap_in_hse06_ev": 4.78, "gap_in_r2scan_ev": 3.81, "levels": [{"charges": "+1/0", "above_valence_edge_in_hse06_ev": 0.42, "below_conduction_edge_in_hse06_ev": 4.36, "above_valence_edge_in_r2scan_ev": -0.1, "notes_on_hse06": ["Here a carrier lies mainly on the film's atoms beyond the defect's first neighbours at charge +1, in a trap that the film has anyway or that the defect made."]}, {"charges": "0/−1", "above_valence_edge_in_hse06_ev": 4.18, "below_conduction_edge_in_hse06_ev": 0.6, "above_valence_edge_in_r2scan_ev": 3.51}], "vertical_levels": [{"from_charge": "0", "to_charge": "−1", "above_valence_edge_in_hse06_ev": 4.93, "below_conduction_edge_in_hse06_ev": -0.15, "notes_on_hse06": ["Here it lies within the conduction band."]}, {"from_charge": "−1", "to_charge": "0", "above_valence_edge_in_hse06_ev": 3.38, "below_conduction_edge_in_hse06_ev": 1.4}], "states_in_hse06": [{"charge": "+1", "unpaired_electrons": 1, "carriers": "some trapped elsewhere in the film", "lowest_of_the_charges_tried_at_fermi_levels": "below 0.42 eV", "formation_energy_in_r2scan_ev": -1.13, "correction_included_in_hse06_ev": 0.54, "bonds_of_the_added_Hf": "O at 1.90, N at 1.97, N at 2.08, N at 2.14 Å", "atoms_with_most_spin": [{"atom": "N1", "spin": 0.56, "from_the_added_atom_angstrom": 3.5, "bonds": "Si at 1.66, Si at 1.69 Å"}, {"atom": "N23", "spin": 0.32, "from_the_added_atom_angstrom": 2.1, "bonds": "Si at 1.72, Si at 1.72, Hf at 2.14 Å"}], "unpaired_electrons_tried_in_either_method": [1], "starts": {"HSE06": 3, "r²SCAN": 9}, "largest_force_ev_per_angstrom": 0.024, "relaxed_positions_of_atoms_that_moved_over_0.15_angstrom": {"N15": [10.97, 0.72, 6.97], "N23": [9.47, 8.24, 8.15], "O49": [8.3, 10.89, 9.43], "O56": [7.46, 10.37, 1.17], "O63": [4.79, 9.02, 7.29], "Si67": [10.24, 1.7, 5.82], "Si107": [7.7, 9.9, 10.56], "Hf110": [9.72, 10.36, 8.26]}}, {"charge": "0", "unpaired_electrons": 0, "lowest_of_the_charges_tried_at_fermi_levels": "above 0.42 eV and below 4.18 eV", "formation_energy_in_r2scan_ev": -1.24, "bonds_of_the_added_Hf": "O at 1.91, N at 2.00, N at 2.05, N at 2.09 Å", "unpaired_electrons_tried_in_either_method": [0], "starts": {"HSE06": 1, "r²SCAN": 8}, "largest_force_ev_per_angstrom": 0.01, "relaxed_positions_of_atoms_that_moved_over_0.15_angstrom": {"N15": [10.95, 0.75, 6.97], "N23": [9.69, 8.26, 8.14], "N27": [0.18, 2.11, 4.23], "O49": [8.28, 10.84, 9.36], "O56": [7.48, 10.38, 1.12], "Si67": [10.22, 1.72, 5.82], "Hf110": [9.73, 10.32, 8.23]}}, {"charge": "−1", "unpaired_electrons": 1, "carriers": "on or beside the defect", "lowest_of_the_charges_tried_at_fermi_levels": "above 4.18 eV", "formation_energy_in_r2scan_ev": 2.28, "correction_included_in_hse06_ev": 0.0, "bonds_of_the_added_Hf": "O at 1.92, N at 2.09, N at 2.11, N at 2.17 Å", "atoms_with_most_spin": [{"atom": "Hf110", "spin": 0.54}], "unpaired_electrons_tried_in_either_method": [1], "starts": {"HSE06": 1, "r²SCAN": 9}, "largest_force_ev_per_angstrom": 0.016, "relaxed_positions_of_atoms_that_moved_over_0.15_angstrom": {"N13": [0.37, 10.68, 9.36], "N15": [10.96, 0.75, 6.97], "N23": [9.64, 8.26, 8.15], "N27": [0.2, 2.11, 4.22], "O49": [8.24, 10.92, 9.5], "O56": [7.39, 10.34, 1.2], "Si67": [10.22, 1.68, 5.82], "Si107": [7.66, 9.87, 10.57], "Hf110": [9.6, 10.34, 8.26]}}]}